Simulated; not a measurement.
{"formula": "YSc2Ni", "space_group": "Cmcm", "property": "magnetic moments under pressure", "method": {"name": "r²SCAN, from cells of slightly less and more volume with the shape and atoms relaxed, at 0 K", "program": "dft", "known_error": "In our tests of r²SCAN on three strongly magnetic metals, the net moment's fall with pressure was within 12% of the measured one in two of them, but three times too small in YFe₂, and in 29 crystals whose d ln m/d ln V was 1 or more, another meta-GGA found no magnetic order in half, and typically differed by a factor of two in the rest."}, "notes": ["The remaining notes are on the crystal's structure and ground state.", "r²SCAN can give a metal moments that are too large, or that the real one lacks, and can choose the wrong order."], "caution": "Some of these results are doubtful; see the notes after them.", "values": {"log_moment_slope_with_log_volume": -0.13, "hydrostatic_bulk_modulus_GPa": 58.8}, "structure": {"cell": {"a": 3.443, "b": 11.646, "c": 9.051}, "sites": [["Y", "4c", 0, 0.0715, 0.25], ["Sc", "8f", 0, 0.3561, 0.071], ["Ni", "4c", 0, 0.7626, 0.25]], "relaxed_in": "r²SCAN", "starting_structure": "a calculated one from the Alexandria database"}, "ground_state": {"method": "r²SCAN", "program": "dft", "energy_above_hull_meV_per_atom": 41, "magnetic_order": "ferromagnetic", "kind_of_order_is_decided_in_this_method": false}, "notes_on_the_results": {"notes": ["With 2% less and more volume (steps of 0.02 in ln V), and the shape and atoms relaxed, in the same magnetic order, the pressure changes by +1.23 and −1.12 GPa, which is a bulk modulus of 58.8 GPa. Each 1% of volume changes a by 0.24%, b by 0.30% and c by 0.46%.", "The integral of the spin density's size, which is 0.34 μB per atom, changes by +0.34% when squeezed and by −0.19% when stretched, so d ln m/d ln V is −0.13. The net moment changes by +0.032 and −0.048 μB per formula unit.", "Its elastic constants didn't settle whether the structure is mechanically stable, and these results are for it with its symmetry kept.", "The remaining notes are on the crystal's structure and ground state.", "Another structure of this formula, one from Alexandria in space group Pnma, lies 18 meV per atom below the crystal."]}, "run_times": {"this_property": ["r²SCAN relaxation in a fixed cell, 6 runs (8 atoms, 576 k-points, spin-polarised): from 41 s (2 steps) to 1.8 min (4 steps) on 16 vCPUs, summing to 6.5 min."]}}